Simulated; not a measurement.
{"formula": "RbLuMnSe3", "space_group": "Cmcm", "property": "magnetic ground state among collinear orders", "method": {"name": "r²SCAN+rVV10", "program": "dft", "known_error": "On insulators without a U in our tests, it told rightly whether a magnet has a net moment or is an antiferromagnet in 124 of 135, missed measured ordered moments by 0.4 μB on average, and gave an order to 9 of 22 that really have none. Its competing phases and elements may have used any of our builds. Put on one zero, their energies agreed within 0.13 meV per atom in nine of ten, but about one magnetic run in fifty ended in another state."}, "notes": ["The moments are spins alone, and a site's is that within a sphere whose radius is about 0.4 of its atom's shortest bond.", "Without a U, the gap in r²SCAN+rVV10 of a compound with moments on an open d shell can be several times too narrow."], "caution": "Some of these results are doubtful; see the notes after them.", "values": {"magnetic_order": "antiferromagnetic", "kind_of_order_is_decided_in_this_method": true, "net_moment_μB_per_formula_unit": 0.0, "site_moments_μB": {"Mn": [4.1, -4.1]}, "list_of_orders": [{"order": "the ground state's order (spins opposed in all of the Mn–Mn pairs at 4.11 Å, none at 5.54 Å and half at 7.79 Å)", "energy_meV_per_magnetic_atom": -80}, {"order": "spins opposed in all of the Mn–Mn pairs at 4.11 Å, half at 5.54 Å and half at 7.79 Å", "energy_meV_per_magnetic_atom": -68}, {"order": "spins opposed in all of the Mn–Mn pairs at 4.11 Å, all at 5.54 Å and half at 7.79 Å", "energy_meV_per_magnetic_atom": -57}, {"order": "spins opposed in none of the Mn–Mn pairs at 4.11 Å, all at 5.54 Å and none at 7.79 Å", "energy_meV_per_magnetic_atom": -46}, {"order": "parallel spins", "energy_meV_per_magnetic_atom": 0}]}, "structure": {"cell": {"a": 4.088, "b": 15.054, "c": 10.779}, "sites": [["Rb", "4c", 0, 0.2576, 0.25], ["Lu", "4a", 0, 0, 0], ["Mn", "4c", 0, 0.5396, 0.25], ["Se", "4c", 0, 0.9407, 0.25], ["Se", "8f", 0, 0.3765, 0.553]], "relaxed_in": "r²SCAN+rVV10", "starting_structure": "a calculated one, made by putting other elements into a structure from the Materials Project or the Crystallography Open Database and relaxing it with the learned potential PET-OMat"}, "ground_state": {"method": "r²SCAN+rVV10", "program": "dft", "energy_above_hull_meV_per_atom": 0}, "notes_on_the_results": {"notes": ["By their coarse meshes of k-points, the list's energies can be several meV off.", "Spins are opposed in all of the Mn–Mn pairs at 4.09 Å and in none at 5.52 Å. The spins form alternating (110) layers, 3.9 Å apart.", "This is the lowest state found from nine collinear starts. The list's distances and energies, per Mn, are from rougher runs with fewer k-points, on the structure relaxed from parallel spins. With the two compared states relaxed and with the full k-points, this state lies 83 meV per Mn below parallel spins. The list leaves out further states, from −46 up."]}}